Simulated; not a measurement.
{"formula": "SmTe2", "space_group": "P4/nmm", "property": "surface energy and work function", "of": {"face": "(1 0 0)", "termination": "half a plane of SmTe2, with SmTe2 at 2.23 Å beneath it as cut"}, "method": {"name": "r²SCAN+rVV10 on a slab", "program": "our DFT code", "known_error": "In our r²SCAN tests, work functions were 0.2 eV too low on average and up to 0.7 (37 faces of 16 crystals), and five elements' mean surface energies within 21% of measurement; compounds' are untested."}, "notes": ["The surface stress is rough: in our test on one face of a metal, it went from 0.8 to 1.9 N/m with the mesh and the thickness.", "The cut leaves half of one plane on each side, and a face that ends in a whole plane can have very different values.", "The cut breaks 17.5 Sm–Te (3.28 to 3.30 Å) and 5.0 Te–Te (3.16 Å) bonds per nm², for the two new faces together.", "The slab is bare and stoichiometric. A learned potential (PET-OMat) chose its cut and starting positions, from which r²SCAN+rVV10 relaxed it, with its middle held. A reconstruction may have been missed, and no other thickness was tried.", "The values leave out spin–orbit coupling.", "The remaining notes are on the crystal's structure and ground state.", "Sm is calculated as trivalent, with its 4f electrons held in the core, so their moment and levels are left out. Its PAW file is pslibrary's, regenerated with an added f projector that was set by agreement with VASP.", "The ground state's values with spin–orbit coupling are our DFT code's without it, plus the changes that VASP finds in r²SCAN, since our DFT code can't add it with our PAW files that hold 4f electrons in the core."], "structure": {"origin_choice": 2, "cell": {"a": 4.466, "c": 8.971}, "sites": [["Sm", "2c", 0.25, 0.25, 0.2708], ["Te", "2a", 0.75, 0.25, 0], ["Te", "2c", 0.25, 0.25, 0.6299]], "relaxed_in": "r²SCAN+rVV10", "starting_structure": "a calculated one from the Materials Project", "slab": {"atoms": 48, "thickness_A": 17.9, "surface_cell": {"a": 8.93, "b": 10.02, "gamma": 63.5}}}, "values": {"surface_energy_J_per_m2": 0.71, "work_function_eV": 4.29, "tensile_surface_stress_averaged_over_directions_N_per_m": 0.7, "outer_atoms_move_out_from_slab_middle_A": {"Sm": -0.52, "Te": {"least": -0.04, "greatest": 0.2}}}, "ground_state": {"method": "r²SCAN+rVV10", "program": "our DFT code", "energy_above_hull_meV_per_atom": 16, "magnetic_order_without_4f_moments": "none"}, "notes_on_the_results": {"notes": ["The slab has a gap of 0.11 eV, at whose middle the Fermi level is taken.", "Another cut of this face gives 0.68 J/m²."]}, "run_times": {"this_property": ["The learned potential PET-OMat, first guess at the structure, which DFT may not use (6 atoms): 7 s on 4 vCPUs (Intel Xeon).", "The learned potential PET-OMat, screening and relaxations of candidate slabs, 3 runs (at most 112 atoms): from 22 s (1 face) to 2.1 min (12 faces) on 16 vCPUs, summing to 3.1 min.", "Our DFT code, r²SCAN+rVV10 relaxation in a fixed cell, 4 runs (cell with vacuum): from 12 s (12 atoms, 81 k-points, 4 steps) to 2.7 min (48 atoms, 20 k-points, 5 steps) on 16 vCPUs (Intel Xeon), summing to 5.1 min.", "Our DFT code, r²SCAN+rVV10 single point, 8 runs: from 5 s (6 atoms, 1,352 k-points) to 1.8 min (30 atoms, 81 k-points, cell with vacuum) on 16 vCPUs, summing to 5.3 min.", "Our DFT code, r²SCAN+rVV10 single point with band energies (48 atoms, 42 k-points, bands at 17 k-points, cell with vacuum): 4.1 min on 16 vCPUs (Intel Xeon).", "Together these used 4.7 vCPU-hours.", "These runs were for 4 cuts of its faces together."]}}